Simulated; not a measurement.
{"formula": "Pd9Au2Sb", "space_group": "P4/mmm", "property": "optical response and colour of a metal", "method": {"name": "r²SCAN", "program": "dft", "known_error": "In our tests on 21 metals, its reflectance near 633 nm missed the measured one by 4 percentage points in the median, but by 19 to 28 in copper, TiN and AuAl₂, and in an earlier test by 38 in VN."}, "notes": ["The spectrum is that of independent particles, without local fields or spin–orbit coupling. The free electrons' damping isn't calculated, but taken as 0.1 eV. The transitions between bands are smeared by 0.1 eV, and their lifetimes, which would smooth peaks and dips, are left out.", "A reflectance is a flat surface's at normal incidence, and the colour is that of its mirror reflection in daylight. They and ε are means over polarisations. The film is free-standing and has that mean ε, and the sunlight is AM1.5G. The sphere is far smaller than the wavelength, and a value for a range is a mean over photon energy.", "The lowest plasmon is taken as the first energy at which ε₁ rises through zero with an ε₂ under 2, or under 5 if that zero is sharp. The strongest peak of energy loss can lie far higher. Over 8 eV ε₁ often grazes zero, so the plasmon can be many eV wide, and another zero could have counted. Its energy hasn't been tested against measurement."], "structure": {"cell": {"a": 4.04, "c": 11.568}, "sites": [["Pd", "1a", 0, 0, 0], ["Pd", "2e", 0, 0.5, 0.5], ["Pd", "2g", 0, 0, 0.3328], ["Pd", "4i", 0, 0.5, 0.1652], ["Au", "2h", 0.5, 0.5, 0.335], ["Sb", "1c", 0.5, 0.5, 0]], "relaxed_in": "r²SCAN", "starting_structure": "a calculated one from the Alexandria database"}, "values": {"unscreened_plasma_energy_of_free_electrons_eV": 3.31, "polarisation_of_plasmon_and_onset": "none, as they are those of the mean ε", "lowest_plasmon_eV": 21.37, "interband_onset_eV": null, "reflectance_percent": {"450 nm": 57, "550 nm": 61, "633 nm": 64, "650 nm": 65}, "permittivity_at_633_nm": {"ε1": -9.7, "ε2": 18}, "interband_ε2": {"0.5 eV": 142, "0.75 eV": 83, "1 eV": 49, "1.25 eV": 35, "1.5 eV": 28, "2 eV": 18, "3 eV": 11, "5 eV": 5.3}, "plasmonic_quality_−ε1/ε2_at_633_nm": 0.54, "colour_CIELAB": {"L*": 83, "a*": 1, "b*": 4, "C*": 4}, "sunlight_absorbed_by_an_opaque_piece_percent": 32, "daylight_through_a_10_nm_film_percent": 25, "width_of_hyperbolic_range_eV": 0.0, "absorption_of_a_small_sphere_in_water_um2_per_um3": {"400 to 700 nm": 18, "700 to 1350 nm": 3.8}, "mean_interband_ε2_from_800_to_2500_nm": 61}, "ground_state": {"method": "r²SCAN", "program": "dft", "energy_above_hull_meV_per_atom": 18, "magnetic_order": "none"}, "notes_on_the_results": {"notes": ["The mean ε₁ first rises through zero at 6.93 eV, but with an ε₂ of 3.5 that is too damped to count as a plasmon. With such a loss a zero counts only if its width is under a fifth of its energy, and this one's width is more than that energy. The lowest zero that is sharp, or has little loss, is the plasmon at 21.37 eV.", "The mean ε₂ of the transitions between bands is already over 1 at 0.3 eV, the lowest energy that is looked at, so no onset is given. A clear window, in which it stays under 1 just above the plasmon, is looked for only where the plasmon lies under 5 eV.", "The absorption of a small sphere of it in water has no strong, clear peak between 0.5 and 5 eV, but rises to 89 μm² per μm³ by 5 eV. The sphere's plasmon needs ε₁ near −3.5 and a small ε₂.", "From 6.79 eV to 7.24 eV, ε₁ is negative for one polarisation and positive for another, and that is the widest of several such stretches. But to count as hyperbolic it has to be larger in size than ε₂ in both, and no such range is 0.05 eV wide. Within that stretch it comes nearest at 6.98 eV, where ε is 0.07 + 3.6i across c and −0.07 + 3.4i along c."]}, "run_times": {"this_property": ["r²SCAN single point with independent-particle optics (12 atoms, 324 k-points, 162-point k-mesh for the optics, 212 bands, k·p interpolation between the k-points): 2.8 min on 4 vCPUs (AMD EPYC)."]}}